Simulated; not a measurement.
{"subject": "A step of wet etching: the Si–Ge bond of Si(OH)₃–GeH₃, attacked in water by HO₂⁻, as an oxidant, with 3 further water molecules", "context": "The cluster is a free molecule that stands for one site of SiGe, with no lattice to hold it. The etchant is met in the SC-1 clean. Clusters and etchants are crossed systematically, so this needn't be a workable etch, and one step's rate isn't a film's etch rate.", "cluster_smiles": "O[Si:1](O)(O)[GeH3:2]", "etchant_smiles": "[O-:3][OH:4]", "numbered_atoms": "1 is the centre, 2 leaves it, and 3 or an atom like it attacks, and parts from 4. Protons on N, O, S and halogens are free to move, so the names are of the starting forms.", "total_charge": -1, "method": {"search": "A learned potential (OrbMol-v2), with a correction for the solvent that we fitted to DFT, searched at random for the complexes, intermediates and saddles, with protons passing directly or by way of the other molecules. It kept only paths on which the named etchant breaks the named bond, though a water may bind the centre too, and which leave the cluster's other bonds whole. So an attack by another of the molecules, on another bond or on a capping group may be faster. Most of that search ran on a quicker network that we taught to copy the potential, which then refined the lowest. All structures are closed shells, so no path by way of radicals, or of the solid's own electrons and holes, was searched.", "structures_and_vibrations": "B3LYP-D4 in PySCF, in a C-PCM continuum of water with SMD's radii (but at least 2 Å for metals), then converged the lowest candidates, followed each saddle downhill to both its ends by relaxations in short steps, and gave the vibrations, by differences of its forces. Its basis is def2-SVP on H to F, and def2-TZVP on heavier atoms without the main groups' f functions, with diffuse functions on N, chalcogens and halogens. Every structure, vibration and energy here is from DFT or beyond. ", "energies": "Final energies are single points by PySCF, in the def2-TZVPD basis with density fitting, in SMD's continuum of water at 25 °C, with SMD18's radii for Br and I and at least 2 Å for each metal. Elements past Kr have def2's scalar-relativistic core potentials, and there is no other relativity, no spin–orbit coupling and no counterpoise correction. The second continuum is C-PCM, with 1.2 times the van der Waals radii (1.32 Å for H, and at least 2.4 Å for metals) and no surface tensions. The values in a vacuum are on the same structures. There most ions with two or more negative charges don't bind their last electrons, which only the basis holds in. CCSD(T) is a composite estimate of its basis limit in a vacuum, with ωB97M-V's solvation energy added: Hartree–Fock in quadruple zeta, MP2's correlation extrapolated from triple and quadruple zeta (both by PySCF), and Psi4's DLPNO-CCSD(T) less its local MP2 in triple zeta, with its normal cut-offs, but for a tight one on pairs and looser ones on triples. The bases are jun-cc-pV(n+d)Z for H, B to F and Al to Cl, cc-pwCVnZ for the d block, and aug-cc-pwCVnZ less its highest diffuse shell for the heavier p block, with core potentials from Cu on. The d block's outer cores and the heavier p block's d shells are correlated, and other cores are frozen. On 14 small reactions of ours, the local approximation was 0.014 eV (0.6% of their mean size) from canonical CCSD(T) on average, and at most 0.04 eV (3%), and bound every complex a little too weakly.", "charges_and_bond_orders": "Charges, Wiberg's bond orders (both in intrinsic atomic orbitals) and frontier levels are ωB97M-V's in SMD. Atoms are numbered by their lines in that point's own structure, and angles are in degrees.", "free_energies": "A free energy adds to each method's energy the zero-point and thermal terms of a rigid rotor and harmonic oscillator, with Grimme's free-rotor entropy for soft modes, at 1 mol/L. Each state is the lowest arrangement that was found for it, with no symmetry number or entropy of conformers, so values are for one bond. Changes of conformer and of hydrogen bonds, the moves of protons away from an intermediate's centre or within the reactants' and products' complexes, and a metal's uptake of water are all taken to be fast.", "barriers_and_rates": "The barrier is the largest rise in free energy along the path, from the separate reactants, their complex, or any intermediate that is reached before that rise's top. B3LYP-D4, with estimated thermal terms, judges which minima off the path are so reached. But where such a minimum seemed deep enough to raise the barrier, and its way in lay within about 30 kJ/mol of that top, ωB97M-V at 25 °C settles it for all methods. Every method's barrier is along the path that is lowest by ωB97M-V, which needn't be its own lowest. Rates are Eyring's, with no tunnelling or recrossing. The continuum is that of pure water at 25 °C at every temperature, which is a rough stand-in for a hot or concentrated bath, and its own entropy is counted in the energy. Bringing molecules together costs a gas's entropy here, so a barrier from the separate reactants probably grows too fast with temperature, by roughly 15 kJ/mol in 100 K, and these rates give no reliable activation energy."}, "known_errors": "These calculations missed their check against measurements, in every method. On 31 measured rates of molecules in water, ωB97M-V's barriers are 13 kJ/mol (17%) off on average, which is over a hundredfold in rate. It orders 49 of 53 clearly different pairs of molecules' rates rightly, but its differences are about as far off as the measured ones are large. Against 19 etch rates of Si, Ge and their compounds, each taken as one site's barrier, it's 27 kJ/mol (30%) off, and orders only 16 of 21 clear pairs rightly, so it doesn't predict selectivities. Its 22 activation energies are 30 kJ/mol (51%) too low on average. No molecule tested an oxidation, fluoride's attack on Si, or any bond of Si or Ge but Si–O, and nothing tested HfO₂, ZrO₂, a low-k film or any III–V compound but AlN. For bonds of Ge, ωB97M-V rightly makes SiGe slower than Si in TMAH, but with a barrier 40 kJ/mol (46%) too high. That of Ge in H₂O₂ is 57 (83%) too high, which wrongly makes it slower than Si there, though it really etches far faster. In our oxidations by peroxides, ωB97M-V is on average 14 kJ/mol (about 12% of the barrier) above CCSD(T) at 100 highest saddles whose O–O is over 1.7 Å, by up to 49, but on average level with it at 292 shorter ones. So a barrier with a long O–O is probably too high, and its choice between two mechanisms with unlike O–O lengths is unreliable. The products' complex is the lowest oxidised form that was found, which may lie further steps beyond the last saddle. In our own tests, three new searches in place of the one, with an earlier and less thorough way of following them up, moved 102 barriers by 4 kJ/mol (6%) on average, 13 of them by over 10, and by at most 26. Converging and vibrating the structures again in a triple-zeta basis on every atom moved 21 smaller cases' barriers by 1.2 kJ/mol (1.4%) on average, and by at most 4. The forces leave out the grid's response. Adding it, on a finer grid, moved 34 structures' free energies by 0.3 kJ/mol on average (0.4% of a typical barrier), and by at most 3.", "separate_reactants": {"about": "The zero of every level is the cluster alone at 1 mol/L, and the etchant together with its waters at 1 mol/L, each in the continuum. The etchant's waters are arranged as in a further search, for forms with fewer hydrogen bonds, whose softer vibrations lower the free energy. ", "cluster": {"centre": "Si2", "centre's_charge": 1.61, "centre's_neighbours": [{"atoms": "Si2–Ge5", "group": "GeH₃, which leaves", "length_ang": 2.386, "bond_order": 0.88, "charge": 0.12}, {"atoms": "Si2–O1", "group": "OH", "length_ang": 1.647, "bond_order": 0.74, "charge": -0.92, "hydrogen_bonds_accepted": 0, "angle_from_the_leaving_atom": 112}, {"atoms": "Si2–O3", "group": "OH", "length_ang": 1.647, "bond_order": 0.74, "charge": -0.92, "hydrogen_bonds_accepted": 0, "angle_from_the_leaving_atom": 112}, {"atoms": "Si2–O4", "group": "OH", "length_ang": 1.647, "bond_order": 0.74, "charge": -0.92, "hydrogen_bonds_accepted": 0, "angle_from_the_leaving_atom": 112}], "highest_filled_eV": -9.786, "lowest_empty_eV": 0.733}, "etchant_with_its_waters": {"molecules": "HO₂⁻ + 3 H₂O", "highest_filled_eV": -8.871, "imaginary_modes_counted_as_real_per_cm": ["54i"]}}, "mechanism": "oxidation in several steps", "lowest_path_found": [{"point": "the reactants' complex", "molecules": "GeSiH₅O₃⁻ + H₂O₂ + 3 H₂O", "free_energy_at_25_C_kJ_per_mol": {"ωB97M-V": -5.3, "PBE0-D3(BJ)": -9.5, "r²SCAN-D4": -12.4, "LC-ωPBE-D3(BJ)": -2.1, "ωB97M-V in C-PCM": -13.6}, "energy_without_thermal_terms_by_ωB97M-V_kJ_per_mol": -79.8, "centre": "Si2", "centre's_charge": 1.57, "centre's_neighbours": [{"atoms": "Si2–Ge5", "group": "GeH₃, which leaves", "length_ang": 2.396, "bond_order": 0.84, "charge": 0.06}, {"atoms": "Si2–O1", "group": "OH", "length_ang": 1.666, "bond_order": 0.71, "charge": -0.92, "hydrogen_bonds_accepted": 0, "angle_from_the_leaving_atom": 109}, {"atoms": "Si2–O3", "group": "O", "length_ang": 1.6, "bond_order": 0.91, "charge": -1.03, "hydrogen_bonds_accepted": 3, "angle_from_the_leaving_atom": 111}, {"atoms": "Si2–O4", "group": "OH", "length_ang": 1.66, "bond_order": 0.72, "charge": -0.94, "hydrogen_bonds_accepted": 0, "angle_from_the_leaving_atom": 109}]}, {"point": "saddle 1", "what": "Between the two ends of its descents, Si2–O6 forms.", "unstable_mode_per_cm": "115i", "that_mode_mostly_changes": ["Si2–O6"], "free_energy_at_25_C_kJ_per_mol": {"ωB97M-V": 31.1, "PBE0-D3(BJ)": 36.0, "r²SCAN-D4": 27.0, "LC-ωPBE-D3(BJ)": 41.0, "ωB97M-V in C-PCM": 25.7}, "energy_without_thermal_terms_by_ωB97M-V_kJ_per_mol": -54.6, "centre": "Si2", "centre's_charge": 1.57, "centre's_neighbours": [{"atoms": "Si2–Ge5", "group": "GeH₃, which leaves", "length_ang": 2.387, "bond_order": 0.85, "charge": 0.1}, {"atoms": "Si2–O1", "group": "OH", "length_ang": 1.65, "bond_order": 0.75, "charge": -0.92, "hydrogen_bonds_accepted": 0, "angle_from_the_leaving_atom": 117}, {"atoms": "Si2–O3", "group": "OH", "length_ang": 1.665, "bond_order": 0.73, "charge": -0.93, "hydrogen_bonds_accepted": 0, "angle_from_the_leaving_atom": 116}, {"atoms": "Si2–O4", "group": "OH", "length_ang": 1.697, "bond_order": 0.65, "charge": -0.94, "hydrogen_bonds_accepted": 0, "angle_from_the_leaving_atom": 104}, {"atoms": "Si2–O6", "group": "O(O)", "length_ang": 2.34, "bond_order": 0.21, "charge": -0.53, "hydrogen_bonds_accepted": 2, "angle_from_the_leaving_atom": 80}]}, {"point": "intermediate 1", "what": "an adduct", "molecules": "GeSiH₇O₅⁻ + 3 H₂O", "free_energy_at_25_C_kJ_per_mol": {"ωB97M-V": 11.9, "PBE0-D3(BJ)": 16.5, "r²SCAN-D4": 8.0, "LC-ωPBE-D3(BJ)": 24.2, "ωB97M-V in C-PCM": 0.6}, "energy_without_thermal_terms_by_ωB97M-V_kJ_per_mol": -74.8, "centre": "Si2", "centre's_charge": 1.57, "centre's_neighbours": [{"atoms": "Si2–Ge5", "group": "GeH₃, which leaves", "length_ang": 2.426, "bond_order": 0.79, "charge": 0.09}, {"atoms": "Si2–O1", "group": "OH", "length_ang": 1.703, "bond_order": 0.65, "charge": -0.89, "hydrogen_bonds_accepted": 1, "angle_from_the_leaving_atom": 119}, {"atoms": "Si2–O3", "group": "OH", "length_ang": 1.743, "bond_order": 0.6, "charge": -0.96, "hydrogen_bonds_accepted": 0, "angle_from_the_leaving_atom": 88}, {"atoms": "Si2–O4", "group": "OH", "length_ang": 1.69, "bond_order": 0.7, "charge": -0.93, "hydrogen_bonds_accepted": 0, "angle_from_the_leaving_atom": 128}, {"atoms": "Si2–O6", "group": "O(O)", "length_ang": 1.836, "bond_order": 0.49, "charge": -0.55, "hydrogen_bonds_accepted": 1, "angle_from_the_leaving_atom": 82}]}, {"point": "saddle 2", "what": "Between the two ends of its descents, Ge5–O6 forms, Si2–Ge5 breaks, O6–O7 breaks and H12 moves from O3 to O7.", "unstable_mode_per_cm": "417i", "that_mode_mostly_changes": ["O6–O7", "Ge5–O6"], "free_energy_at_25_C_kJ_per_mol": {"ωB97M-V": 34.0, "PBE0-D3(BJ)": 25.2, "r²SCAN-D4": -4.0, "LC-ωPBE-D3(BJ)": 61.7, "ωB97M-V in C-PCM": 20.2}, "energy_without_thermal_terms_by_ωB97M-V_kJ_per_mol": -47.9, "centre": "Si2", "centre's_charge": 1.68, "centre's_neighbours": [{"atoms": "Si2–Ge5", "group": "GeH₃, which leaves", "length_ang": 2.579, "bond_order": 0.55, "charge": 0.04}, {"atoms": "Si2–O1", "group": "OH", "length_ang": 1.681, "bond_order": 0.69, "charge": -0.93, "hydrogen_bonds_accepted": 0, "angle_from_the_leaving_atom": 88}, {"atoms": "Si2–O3", "group": "OH", "length_ang": 1.708, "bond_order": 0.63, "charge": -0.91, "hydrogen_bonds_accepted": 1, "angle_from_the_leaving_atom": 166}, {"atoms": "Si2–O4", "group": "OH", "length_ang": 1.691, "bond_order": 0.65, "charge": -0.89, "hydrogen_bonds_accepted": 1, "angle_from_the_leaving_atom": 94}, {"atoms": "Si2–O6", "group": "O(O)", "length_ang": 1.705, "bond_order": 0.67, "charge": -0.59, "hydrogen_bonds_accepted": 0, "angle_from_the_leaving_atom": 70}], "other_changing_bonds": [{"atoms": "Ge5–O6", "length_ang": 2.569, "bond_order": 0.16}, {"atoms": "O6–O7", "length_ang": 1.633, "bond_order": 0.8}]}, {"point": "the products' complex", "molecules": "GeSiH₅O₄⁻ + 4 H₂O", "free_energy_at_25_C_kJ_per_mol": {"ωB97M-V": -458.7, "PBE0-D3(BJ)": -440.8, "r²SCAN-D4": -455.2, "LC-ωPBE-D3(BJ)": -447.8, "ωB97M-V in C-PCM": -460.0}, "energy_without_thermal_terms_by_ωB97M-V_kJ_per_mol": -548.0, "centre": "Si2", "centre's_charge": 1.86, "centre's_neighbours": [{"atoms": "Si2–Ge5", "group": "GeH₃(O), which leaves", "length_ang": 3.16, "bond_order": 0, "charge": 0.82}, {"atoms": "Si2–O1", "group": "OH", "length_ang": 1.656, "bond_order": 0.72, "charge": -0.95, "hydrogen_bonds_accepted": 0}, {"atoms": "Si2–O3", "group": "O", "length_ang": 1.587, "bond_order": 0.96, "charge": -1.1, "hydrogen_bonds_accepted": 2}, {"atoms": "Si2–O4", "group": "OH", "length_ang": 1.663, "bond_order": 0.7, "charge": -0.93, "hydrogen_bonds_accepted": 0}, {"atoms": "Si2–O6", "group": "O(Ge)", "length_ang": 1.661, "bond_order": 0.68, "charge": -0.99, "hydrogen_bonds_accepted": 1}]}], "barrier": {"at_25_C_kJ_per_mol": {"ωB97M-V": 39.3, "PBE0-D3(BJ)": 45.4, "r²SCAN-D4": 39.4, "LC-ωPBE-D3(BJ)": 63.8, "ωB97M-V in C-PCM": 39.3}, "range_over_the_methods_kJ_per_mol": 24.5, "that_range_as_percent_of_ωB97M-V's_barrier": 62, "by_ωB97M-V_it_runs": "from the reactants' complex to saddle 2", "its_parts_by_ωB97M-V_kJ_per_mol": {"energy_in_a_vacuum": 11.2, "the_continuum": 20.7, "zero_point_energy": -1.1, "thermal_enthalpy": -3.7, "minus_T_times_entropy": 12.2}, "the_same_rise_by_the_structures'_B3LYP-D4_kJ_per_mol": 42.4}, "rates": [{"celsius": 25, "barrier_by_ωB97M-V_kJ_per_mol": 39.3, "log10_of_the_rate_per_second_with_1_mol_per_L_of_etchant": {"ωB97M-V": 5.9, "PBE0-D3(BJ)": 4.8, "r²SCAN-D4": 5.9, "LC-ωPBE-D3(BJ)": 1.6, "ωB97M-V in C-PCM": 5.9}, "log10_of_the_dilute_rate_constant_from_the_separate_reactants_by_ωB97M-V_L_per_mol_s": 6.8}, {"celsius": 80, "barrier_by_ωB97M-V_kJ_per_mol": 46.6, "log10_of_the_rate_per_second_with_1_mol_per_L_of_etchant": {"ωB97M-V": 6.0, "PBE0-D3(BJ)": 5.7, "r²SCAN-D4": 6.8, "LC-ωPBE-D3(BJ)": 1.9, "ωB97M-V in C-PCM": 6.8}}], "net_reaction": {"about": "That bond's reaction with the neutral reagent, between separate molecules in the continuum with no explicit water, each at 1 mol/L but for water, which is pure. The path's own products may differ from these, as by taking up water. Against eight measured equilibria, ωB97M-V's net reactions are 28 kJ/mol (109%) too favourable for the four in which HF replaces a borate's OH, and 6 (47%) off on average for the rest.", "smiles": "OO + O[Si](O)(O)[GeH3] >> O + O[Si](O)(O)[O][GeH3]", "free_energy_at_25_C_kJ_per_mol": {"ωB97M-V": -469.8, "PBE0-D3(BJ)": -448.8, "r²SCAN-D4": -460.3, "LC-ωPBE-D3(BJ)": -463.4, "CCSD(T)": -477.1, "ωB97M-V in C-PCM": -467.1}, "energy_without_thermal_terms_by_ωB97M-V_kJ_per_mol": -487.4}, "starts_in_the_search": 8586, "series": ["Si–GeH₃, with OH or GeH₃ on the centre, in which what changes is the number of GeH₃ groups on the centre", "Si–GeH₃, with H or OH on the centre, in which what changes is the number of OH groups on the centre", "Si–GeH₃, with OH or F on the centre, in which what changes is the number of F groups on the centre", "M(OH)₃–M′H₃, in which what changes is the elements M and M′", "Si(OH)₃–GeH₃ with each etchant"], "structures_ang": {"the separate cluster": ["O -0.523 -1.989 -0.038", "Si 0.410 -0.636 0.072", "O 1.190 -0.722 1.519", "O 1.567 -0.769 -1.092", "Ge -0.868 1.366 -0.151", "H -1.134 -2.079 -0.785", "H 0.675 -0.618 2.335", "H 2.160 -0.019 -1.254", "H -1.792 1.560 1.068", "H -1.745 1.314 -1.419", "H 0.060 2.593 -0.255"], "the reactants' complex": ["O 1.052 -2.929 -0.333", "Si 0.358 -1.510 0.197", "O 0.932 -0.185 -0.492", "O 0.710 -1.560 1.819", "Ge -2.014 -1.657 -0.104", "O 1.951 1.477 1.240", "O 1.089 1.151 2.353", "O 2.355 -0.291 -2.746", "O -1.160 2.339 1.540", "O -0.807 1.725 -1.082", "H 0.883 -3.182 -1.253", "H 1.620 0.837 0.521", "H 0.820 -0.660 2.204", "H -2.617 -2.981 0.428", "H -2.758 -0.515 0.628", "H -2.429 -1.558 -1.593", "H 0.239 1.630 2.121", "H 1.815 -0.252 -1.906", "H 1.945 0.364 -3.330", "H -1.139 3.304 1.633", "H -1.103 2.170 0.562", "H -1.580 1.310 -1.494", "H -0.163 0.972 -0.915"], "saddle 1": ["O 1.893 -0.121 -0.281", "Si 0.807 0.510 -1.352", "O 0.081 -0.462 -2.492", "O 1.984 1.224 -2.344", "Ge -0.484 2.368 -0.591", "O -0.730 -0.589 0.027", "O -1.964 -0.842 -0.704", "O 1.448 -1.168 2.291", "O -0.986 0.236 2.508", "O 0.055 -3.020 0.694", "H 1.618 -0.475 0.594", "H -0.763 -0.836 -2.170", "H 1.643 1.612 -3.162", "H -0.131 2.741 0.869", "H -2.009 2.088 -0.603", "H -0.283 3.660 -1.427", "H -2.423 0.018 -0.674", "H 1.062 -1.979 1.893", "H 0.657 -0.641 2.544", "H -0.854 1.196 2.489", "H -0.990 -0.036 1.539", "H 0.621 -3.364 -0.013", "H -0.253 -2.119 0.367"], "intermediate 1": ["O 0.042 -1.649 -0.060", "Si -0.288 -0.741 -1.463", "O -1.247 -1.957 -2.263", "O 0.937 -0.840 -2.623", "Ge -2.247 0.689 -1.487", "O 0.482 0.750 -0.717", "O 1.951 0.760 -0.646", "O 0.991 0.619 3.501", "O 2.145 -0.914 1.488", "O -0.152 2.096 1.529", "H -0.287 -2.558 -0.109", "H -0.724 -2.653 -2.691", "H 1.702 -0.297 -2.366", "H -2.388 1.401 -2.862", "H -3.569 -0.108 -1.319", "H -2.329 1.831 -0.441", "H 2.133 0.213 0.167", "H 0.309 0.126 3.981", "H 0.495 1.171 2.842", "H 1.772 -0.426 2.259", "H 1.360 -1.316 1.044", "H -1.113 2.217 1.541", "H 0.025 1.587 0.692"], "saddle 2": ["O 1.041 1.087 2.502", "Si 0.412 0.644 1.008", "O -0.182 -0.895 1.451", "O 1.588 0.043 -0.049", "Ge 0.713 3.093 0.255", "O -1.066 1.246 0.409", "O -2.335 0.219 0.424", "O -1.972 -0.710 -2.142", "O 0.555 -1.736 -1.915", "O 0.474 -3.311 0.393", "H 1.005 0.380 3.167", "H -1.146 -0.902 1.270", "H 2.190 0.699 -0.428", "H 0.378 3.457 -1.223", "H -0.052 4.156 1.097", "H 2.215 3.520 0.400", "H -2.267 -0.091 -0.516", "H -1.053 -1.085 -2.104", "H -1.916 0.019 -2.779", "H 0.981 -1.039 -1.365", "H 0.463 -2.469 -1.266", "H -0.288 -3.879 0.582", "H 0.262 -2.445 0.831"], "the products' complex": ["O 1.661 1.565 0.298", "Si 1.093 0.127 0.892", "O 1.089 -1.063 -0.157", "O 2.082 -0.251 2.176", "Ge -1.517 -0.522 2.552", "O -0.419 0.468 1.490", "O -1.887 0.973 -0.909", "O 0.419 1.965 -2.165", "O -1.256 -1.728 -1.152", "O 1.630 -0.491 -2.662", "H 1.267 1.835 -0.566", "H -0.362 -1.518 -0.732", "H 2.140 0.399 2.891", "H -1.322 -2.002 2.185", "H -1.110 -0.232 4.005", "H -2.928 -0.017 2.226", "H -1.495 1.016 -0.012", "H 0.843 1.135 -2.489", "H -0.458 1.670 -1.826", "H -1.748 -2.204 -0.468", "H -1.800 0.012 -1.117", "H 1.489 -0.732 -1.691", "H 2.589 -0.406 -2.768"]}, "run_times": ["search by a learned potential (OrbMol-v2) plus a model of solvation, 4 runs (11 to 23 atoms): 26 to 891 s each on 16 vCPUs (AMD EPYC, Intel Xeon).", "convergence of saddles, with the descents to their ends, by B3LYP-D4 in C-PCM water, in PySCF, 2 runs (23 atoms): 467 to 795 s each on 8 vCPUs (AMD EPYC, Intel Xeon).", "relaxation of the lowest candidates by B3LYP-D4 in C-PCM water, in PySCF, 3 runs (23 atoms): 424 to 553 s each on 8 vCPUs (AMD EPYC).", "vibrations by B3LYP-D4 in C-PCM water, in PySCF, 5 runs (23 atoms): 458 to 665 s each on 16 vCPUs (AMD EPYC).", "relaxation of the lowest candidates by B3LYP-D4 in C-PCM water, in PySCF, 5 runs (3 to 12 atoms): 17 to 149 s each on 4 vCPUs (AMD EPYC).", "vibrations by B3LYP-D4 in C-PCM water, in PySCF, 5 runs (3 to 12 atoms): 7 to 251 s each on 4 vCPUs (AMD EPYC, Intel Xeon).", "search by a learned potential (OrbMol-v2) plus a model of solvation, 2 runs (3 to 4 atoms): 10 to 60 s each on 4 vCPUs (AMD EPYC).", "def2-TZVPD single points in PySCF, in four functionals in SMD water, and in ωB97M-V also in C-PCM and a vacuum, 10 runs (3 to 23 atoms): 18 to 966 s each on 4 vCPUs (AMD EPYC, Intel Xeon)."]}